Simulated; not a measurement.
{"formula": "C14H18O6", "space_group": "P-1", "property": "refractive index and optical absorption", "method": {"name": "r²SCAN+rVV10 by independent particles, moved to HSE06's gap, without excitons, local fields, phonons or spin–orbit coupling", "program": "dft", "known_error": "In our tests on three crystals of molecules or rare-gas atoms the refractive index was 6 to 9% too high, partly because their relaxed cells are denser than the measured ones."}, "notes": ["Local fields, which are strong in a molecule or a molecular ion, would lower the index most along its bonds, and can halve the birefringence, though they hardly changed a carbonate's.", "The onsets rest on HSE06's gap, which is too narrow in such crystals, and leave out excitons, which lower a real edge and so take back much of that error, or reverse it. In our two tests, that gap lay 0.3 and 0.4 eV above the measured edge of absorption.", "Coordinates of k are in the reciprocal axes of the conventional cell.", "The remaining notes are on the crystal's structure and ground state.", "In a crystal of molecules, the gap in r²SCAN+rVV10 was typically 35 to 45% narrower than by G₀W₀ in our tests."], "caution": "Some of these results are doubtful; see the notes after them.", "structure": {"cell": {"a": 4.705, "b": 6.625, "c": 10.78, "alpha": 84.29, "beta": 78.96, "gamma": 71.24}, "sites": [["C", "2i", 0.0162, 0.284, 0.2313], ["C", "2i", 0.0889, 0.9148, 0.3307], ["C", "2i", 0.2325, 0.0911, 0.2877], ["C", "2i", 0.2807, 0.7325, 0.4014], ["C", "2i", 0.2866, 0.6387, 0.9315], ["C", "2i", 0.3992, 0.7167, 0.0207], ["C", "2i", 0.3884, 0.4203, 0.911], ["H", "2i", 0.0343, 0.8518, 0.2516], ["H", "2i", 0.1292, 0.0246, 0.6054], ["H", "2i", 0.1295, 0.4038, 0.1954], ["H", "2i", 0.1831, 0.6432, 0.6976], ["H", "2i", 0.3024, 0.1406, 0.3677], ["H", "2i", 0.33, 0.4433, 0.4613], ["H", "2i", 0.3172, 0.8868, 0.0355], ["H", "2i", 0.3009, 0.3552, 0.8436], ["H", "2i", 0.4398, 0.0319, 0.2181], ["O", "2i", 0.0815, 0.787, 0.8692], ["O", "2i", 0.2103, 0.5556, 0.4042], ["O", "2i", 0.4818, 0.7478, 0.4549]], "relaxed_in": "r²SCAN+rVV10", "starting_structure": "a measured one from the Crystallography Open Database"}, "values": {"refractive_index_at_long_wavelengths": 1.68, "electronic_permittivity": 2.83, "refractive_index_at_589_nm": 1.71, "refractive_index_at_589_nm_by_polarisation": {"at 50° from a": 1.54, "at 12° from b": 1.75, "at 43° from a": 1.83}, "birefringence_at_long_wavelengths": 0.258, "birefringence_at_589_nm": 0.284, "abbe_number": 31, "onset_of_direct_absorption_at_1_per_μm_eV": 4.29, "onset_above_band_gap_eV": 0.04, "onset_of_direct_absorption_at_10_per_μm_eV": 4.55, "direct_absorption_at_589_nm_per_μm": 0, "efficiency_of_an_ideal_solar_cell_0.5_μm_thick_by_direct_absorption_percent": 0.0}, "ground_state": {"method": "r²SCAN+rVV10", "program": "dft", "energy_above_hull_meV_per_atom": 161, "magnetic_order": "none"}, "notes_on_the_results": {"notes": ["Every transition is moved up by 0.91 eV, which makes the least direct gap 4.27 eV, as in HSE06. The band gap in HSE06 is 4.25 eV, and without phonons nothing is absorbed between the two.", "The transition across r²SCAN+rVV10's least direct gap, at the zone-boundary point k = (0.5, 0, 0), is weak: its Kane energy 2|p|²/m is 0.07 eV, as a mean over polarisations. The first transition at that point whose mean Kane energy is 1 eV or more lies 1.33 eV higher.", "Some polarisation reaches 1 per μm at 4.27 eV, but from 5.31 to 5.52 eV none does, and only at 6.32 eV do they all. The first polarisation lies at 26° from b and the last at 37° from a, 63° apart. In between, the strongest absorption falls back to 0.00 per μm, at 5.43 eV.", "Up to 11 eV, the mean ε₂, smoothed by 0.1 eV, has 5 peaks, of which the lowest in energy and the most prominent are 1.5 at 4.7 eV, 3.2 at 5.7 eV, 2.6 at 7.2 eV and 1.7 at 8.2 eV.", "A weaker band lies below the main absorption, and the onset at 1 per μm may be either's.", "The remaining notes are on the crystal's structure and ground state.", "Its volume ends 9% smaller than in the measured structure from which it began. The calculation leaves out thermal and zero-point expansion."]}, "run_times": {"this_property": ["HSE06 single point with band energies (38 atoms, 18 k-points, bands at 6 k-points): 15 s on 16 vCPUs (AMD EPYC).", "r²SCAN+rVV10 single point with independent-particle optics (38 atoms, 60 k-points, 30-point k-mesh for the optics, 138 bands, k·p interpolation between the k-points): 24 s on 16 vCPUs (AMD EPYC).", "r²SCAN+rVV10 single point with independent-particle optics (38 atoms, 60 k-points, 1 k-point for the optics, 51 empty bands): 17 s on 16 vCPUs (AMD EPYC).", "Together these used 15 vCPU-minutes."]}}